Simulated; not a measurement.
{"formula": "YAl3", "space_group": "R-3m", "property": "optical response and colour of a metal", "method": {"name": "r²SCAN", "program": "dft", "known_error": "In our tests on 21 metals, its reflectance near 633 nm missed the measured one by 4 percentage points in the median, but by 19 to 28 in copper, TiN and AuAl₂, and in an earlier test by 38 in VN."}, "notes": ["The spectrum is that of independent particles, without local fields or spin–orbit coupling. The free electrons' damping isn't calculated, but taken as 0.1 eV. The transitions between bands are smeared by 0.1 eV, and their lifetimes, which would smooth peaks and dips, are left out.", "A reflectance is a flat surface's at normal incidence, and the colour is that of its mirror reflection in daylight. They and ε are means over polarisations. The film is free-standing and has that mean ε, and the sunlight is AM1.5G. The sphere is far smaller than the wavelength, and a value for a range is a mean over photon energy.", "The lowest plasmon is taken as the first energy at which ε₁ rises through zero with an ε₂ under 2, or under 5 if that zero is sharp. The strongest peak of energy loss can lie far higher. Over 8 eV ε₁ often grazes zero, so the plasmon can be many eV wide, and another zero could have counted. Its energy hasn't been tested against measurement.", "The remaining notes are on the crystal's structure and ground state.", "A real form can lie above another if it is made at high pressure or temperature. DFT can also misrank two forms, as r²SCAN puts rutile above anatase, and hcp Co above bcc."], "caution": "The crystal's structure or ground state is in some doubt; see the notes after the results.", "structure": {"cell": {"a": 6.199, "c": 20.994}, "sites": [["Y", "3a", 0, 0, 0], ["Y", "6c", 0, 0, 0.2173], ["Al", "9e", 0.5, 0, 0], ["Al", "18h", 0.1448, 0.8552, 0.5566]], "relaxed_in": "r²SCAN", "starting_structure": "a calculated one from the Materials Project"}, "values": {"unscreened_plasma_energy_of_free_electrons_eV": 4.15, "least_unscreened_plasma_energy_over_polarisations_eV": 4.02, "polarisation_of_plasmon_and_onset": "none, as they are those of the mean ε", "lowest_plasmon_eV": 14.85, "interband_onset_eV": null, "reflectance_percent": {"450 nm": 64, "550 nm": 59, "633 nm": 58, "650 nm": 58}, "permittivity_at_633_nm": {"ε1": 2.4, "ε2": 28}, "interband_ε2": {"0.5 eV": 60, "0.75 eV": 33, "1 eV": 31, "1.25 eV": 33, "1.5 eV": 33, "2 eV": 28, "3 eV": 19, "5 eV": 7.6}, "colour_CIELAB": {"L*": 82, "a*": 0, "b*": -3, "C*": 3}, "sunlight_absorbed_by_an_opaque_piece_percent": 38, "daylight_through_a_10_nm_film_percent": 14, "width_of_hyperbolic_range_eV": 0.0, "absorption_of_a_small_sphere_in_water_um2_per_um3": {"400 to 700 nm": 10, "700 to 1350 nm": 4.1}, "mean_interband_ε2_from_800_to_2500_nm": 35}, "ground_state": {"method": "r²SCAN", "program": "dft", "energy_above_hull_meV_per_atom": 8, "magnetic_order": "none"}, "notes_on_the_results": {"notes": ["The free electrons' plasma energy is 4.15 eV (4.0 across c and 4.4 along c). The mean ε₁ first rises through zero at 0.92 eV, but with an ε₂ of 33 that is too damped to count as a plasmon. The lowest zero that is sharp, or has little loss, is the plasmon at 14.85 eV.", "The mean ε₂ of the transitions between bands is already over 1 at 0.3 eV, the lowest energy that is looked at, so no onset is given. A clear window, in which it stays under 1 just above the plasmon, is looked for only where the plasmon lies under 5 eV.", "The absorption of a small sphere of it in water has no strong, clear peak between 0.5 and 5 eV, but rises to 60 μm² per μm³ by 5 eV. The sphere's plasmon needs ε₁ near −3.5 and a small ε₂.", "From 0.85 eV to 1.28 eV, ε₁ is negative for one polarisation and positive for another, and that is the widest of several such stretches. But to count as hyperbolic it has to be larger in size than ε₂ in both, and no such range is 0.05 eV wide. Within that stretch it comes nearest at 0.97 eV, where ε is 6.8 + 32i across c and −7.0 + 34i along c.", "The remaining notes are on the crystal's structure and ground state.", "The crystal lies 8 meV per atom above another structure of this formula, one from the Materials Project in space group P6_3/mmc."]}, "run_times": {"this_property": ["r²SCAN single point with independent-particle optics (12 atoms, 245 k-points, 83 empty bands): 6.5 min on 4 vCPUs (AMD EPYC)."]}}